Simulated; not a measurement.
{"formula": "Sr2MnPdO6", "space_group": "R-3", "property": "dielectric response", "method": {"name": "PBEsol+U (U = 3.9 eV on Mn) perturbation theory, at 0 K", "program": "dft", "known_error": "In our tests of PBEsol on magnetic insulators, nearly all with a U, the electronic permittivity was typically 17% above the measured one (17 crystals, whose mean errors ran from 5 to 40%), and the static one typically 15% off, mostly too high, and at worst by about 43% (19, many measured at room temperature)."}, "notes": ["The remaining notes are on the crystal's structure and ground state.", "In our tests on oxides, the gap in r²SCAN with a U missed measured ones by 0.5 eV on average, and was about as often too wide as too narrow.", "r²SCAN+U can choose the wrong magnetic order, or give one to a crystal that really has none."], "structure": {"cell": {"a": 5.54, "c": 13.202}, "sites": [["Sr", "6c", 0, 0, 0.2501], ["Mn", "3a", 0, 0, 0], ["Pd", "3b", 0, 0, 0.5], ["O", "18f", 0.0092, 0.4493, 0.7482]], "relaxed_in": "r²SCAN+U (U = 1.7 eV on Mn)", "starting_structure": "a calculated one from the Alexandria database"}, "values": {"static_permittivity": null, "electronic_permittivity": null, "ionic_permittivity": null, "refractive_index": null, "principal_refractive_indices": null, "birefringence": null, "reflectance_below_the_gap": null, "electronic_polarisability_Å3_per_formula_unit": null, "static_permittivity_tensor": null, "electronic_permittivity_tensor": null, "born_charges_e": null, "infrared_active_frequencies_cm-1": null, "permittivity_that_each_adds": null, "other_optical_frequencies_cm-1": null, "highest_polar_longitudinal_frequency_cm-1": null}, "ground_state": {"method": "r²SCAN+U", "program": "dft", "energy_above_hull_meV_per_atom": 64, "magnetic_order": "ferromagnetic"}, "notes_on_the_results": {"notes": ["No permittivity is given. In r²SCAN+U the gap is under 0.3 eV, so the crystal was relaxed again in PBEsol+U, with a U of 3.9 eV on Mn. These results are for that crystal, and the structure that is given is the one from which it began. The new cell is 0.8% smaller, and its gap on the k-mesh is 0.06 eV. In PBEsol+U the crystal has no gap, so it screens a steady field completely."]}, "run_times": {"this_property": ["PBEsol+U single point, 12 runs (10 atoms, spin-polarised): from 5 s (50 k-points, light settings) to 22 s (80 k-points) on 4 vCPUs (Intel Xeon), summing to 2.4 min.", "PBEsol+U single point (10 atoms, 9×9×9 k-mesh, spin-polarised): 11 s on 16 vCPUs (Intel Xeon).", "PBEsol+U search for the lowest filling of the orbitals, 2 runs (10 atoms, 3×3×3 k-mesh, spin-polarised, light settings): 4 to 5 s each on 4 vCPUs (Intel Xeon).", "PBEsol+U relaxation (10 atoms, 7×7×7 k-mesh, spin-polarised, 6 steps): 17 s on 16 vCPUs (Intel Xeon).", "PBEsol+U single point with band energies, 5 runs (10 atoms, 9×9×9 k-mesh, spin-polarised): from 17 s (bands at 296 k-points) to 26 s (bands at 588 k-points) on 16 vCPUs (Intel Xeon), summing to 1.8 min.", "Together these used 46 vCPU-minutes."]}}